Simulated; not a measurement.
{"formula": "Mg2TaPd3Sb3", "space_group": "Cc", "property": "orbital make-up of the electronic states", "method": {"name": "r²SCAN, with Löwdin's projections of the states", "program": "our DFT code", "known_error": "In our tests on 61 crystals, our DFT code and VASP agreed within 0.05 eV on a centre and 1 point on a share nine times in ten, but another choice of orbitals often changes a share by 10 to 60% of itself, and typically moves a centre by 0.1 eV, or by 0.3 for an early metal's d and 0.7 for a metal's p."}, "notes": ["Our DFT code projects the states on free atoms' orbitals, made orthogonal by Löwdin's method, and our own script averages over energy, so counts and shares are approximate.", "A shell's centre is the mean energy of the middle 80% of its filled states, over all its element's atoms, and its marks are the means around their 10% and 90% points. Its count includes its share of the bonds, so a formally empty shell has one too.", "Energies are from the valence-band top, and states are counted down to −12 eV, or −17 for Ta 5d, Sb 5s and Sb 5p. A shell may have gaps between its marks, so its centre is a mean and needn't be a level. Weight in a distant band can pull a mark far out, and the centre too.", "The shares of the highest filled and the lowest empty state are means over any states that are degenerate with them. Those within 0.3 eV can differ, since a flatter band nearby can outweigh that state.", "The rest of the states lies in shells that aren't named, such as most elements' outer s, or in no orbital, as between the atoms. Most metals' empty p shells aren't projected on, so their neighbours' counts and shares take in part of that weight.", "These states are calculated without spin–orbit coupling, which would split Sb 5p and Ta 5d."], "caution": "The crystal's structure or ground state is in some doubt; see the notes after the results.", "structure": {"cell": {"a": 7.692, "b": 13.285, "c": 7.682, "beta": 109.58}, "sites": [["Mg", "4a", 0, 0.0835, 0], ["Mg", "4a", 0.0048, 0.2506, 0.5002], ["Ta", "4a", 0.0048, 0.4165, 0.0011], ["Pd", "4a", 0.3655, 0.4162, 0.1222], ["Pd", "4a", 0.3832, 0.2429, 0.6227], ["Pd", "4a", 0.3877, 0.076, 0.1342], ["Sb", "4a", 0.2469, 0.0834, 0.7545], ["Sb", "4a", 0.2554, 0.2466, 0.2496], ["Sb", "4a", 0.257, 0.4133, 0.7482]], "relaxed_in": "r²SCAN", "starting_structure": "a calculated one from the Open Quantum Materials Database"}, "values": {"filled_shells": {"Ta 5d": {"electrons_per_atom": 3.9, "centre_eV": -2.93, "lower_mark_eV": -6.3, "upper_mark_eV": -0.6}, "Pd 4d": {"electrons_per_atom": 9.3, "centre_eV": -4.35, "lower_mark_eV": -5.6, "upper_mark_eV": -2.6}, "Sb 5s": {"electrons_per_atom": 1.6, "centre_eV": -10.2, "lower_mark_eV": -11.2, "upper_mark_eV": -4.9}, "Sb 5p": {"electrons_per_atom": 4.0, "centre_eV": -3.65, "lower_mark_eV": -6.1, "upper_mark_eV": -1.1}}, "shares_within_0.3_eV_of_the_valence_band_top_percent": {"Ta 5d": 50, "Sb 5p": 25, "Pd 4d": 14, "Sb 5s": 1, "the rest": 10}, "shares_within_0.3_eV_of_the_conduction_band_bottom_percent": {"Ta 5d": 46, "Pd 4d": 18, "Sb 5p": 14, "Sb 5s": 8, "the rest": 13}, "shares_of_the_highest_filled_state_percent": {"Ta 5d": 66, "Pd 4d": 13, "Sb 5p": 11, "Sb 5s": 1, "the rest": 10}, "shares_of_the_lowest_empty_state_percent": {"Ta 5d": 42, "Pd 4d": 19, "Sb 5p": 13, "Sb 5s": 9, "the rest": 17}}, "ground_state": {"method": "r²SCAN", "program": "our DFT code", "energy_above_hull_meV_per_atom": 0, "magnetic_order": "none"}, "notes_on_the_results": {"notes": ["The remaining notes are on the crystal's structure and ground state.", "Without spin–orbit coupling, a narrow gap in r²SCAN of a compound of Sb, Te, Hg or Tl can be too wide as well as too narrow."]}, "run_times": {"this_property": ["Our DFT code, r²SCAN single point with density of states (18 atoms, 100 k-points, 648-point k-mesh for the density of states): 2.5 min on 16 vCPUs (AMD EPYC)."]}}